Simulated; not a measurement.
{"formula": "Ag3Mn2Cl8", "space_group": "C2/m", "property": "plasma frequency and Fermi velocity", "method": {"name": "r²SCAN+U+rVV10 (U = 1.7 eV on Mn)", "program": "The DFT code and BoltzTraP2 26.3.1", "known_error": "In our tests on 28 metals, its plasma frequencies missed the measured ones by 13% in the median and were mostly too high, most of all in the magnets Fe and FeSn, at 1.7 and 2.6 times the measured."}, "notes": ["BoltzTraP2 interpolated the bands from 554 irreducible k-points. The sums over the Fermi surface are at 300 K, without spin–orbit coupling. The plasma frequency is Drude's, unscreened. All electrons are taken to have one mean free path λ, which isn't calculated. Correlations that make electrons heavier are left out.", "These figures depend on the U, and this method can leave a real Mott insulator metallic.", "These are the figures of the magnetic order that is given, and can change much with that order.", "The remaining notes are on the crystal's structure and ground state.", "r²SCAN+U+rVV10 can choose the wrong magnetic order, or give one to a crystal that really has none."], "caution": "The crystal's structure or ground state is in some doubt; see the notes after the results.", "structure": {"cell": {"a": 12.478, "b": 7.448, "c": 6.365, "beta": 94.95}, "sites": [["Ag", "2a", 0, 0, 0], ["Ag", "4h", 0, 0.2428, 0.5], ["Mn", "4i", 0.2642, 0, 0.0062], ["Cl", "4i", 0.1263, 0, 0.6712], ["Cl", "4i", 0.3906, 0, 0.3218], ["Cl", "8j", 0.1477, 0.2423, 0.1627]], "relaxed_in": "r²SCAN+U+rVV10 (U = 1.7 eV on Mn)", "starting_structure": "a calculated one from the Alexandria database"}, "values": {"plasma_frequency_eV": 0.96, "rms_fermi_velocity_1e5_m_per_s": 1.37, "resistivity_times_mean_free_path_1e-16_ohm_m2": 85.7, "lowest_plasma_frequency_eV": 0.22, "highest_plasma_frequency_eV": 1.31, "resistivity_times_mean_free_path_along_best_axis_1e-16_ohm_m2": 55.6, "resistivity_times_mean_free_path_along_worst_axis_1e-16_ohm_m2": 785, "spin_polarisation_of_current_percent": 100}, "ground_state": {"method": "r²SCAN+U+rVV10", "program": "dft", "energy_above_hull_meV_per_atom": 41, "magnetic_order": "ferromagnetic"}, "notes_on_the_results": {"notes": ["The plasma frequency is 1.31 eV at 19° from [101], 1.01 along b and 0.22 at 17° from [10−1], with a root mean square of 0.96.", "The resistivity times λ is 55.6 × 10⁻¹⁶ Ω m² at 18° from [101], 63.5 along b and 785 at 18° from [10−1], with a harmonic mean of 85.7.", "The mean plasma frequency is 0.96 eV for the majority spin and 0.00 eV for the minority spin, which add in squares. In these sums the two spins have 0.43 and 0.00 states per eV and atom. With one relaxation time, the current's spin polarisation is 100%, in favour of the majority spin.", "The remaining notes are on the crystal's structure and ground state.", "The crystal's relaxation moved far from the starting structure.", "The crystal comes out as a metal with its U, which suits insulators: a U favours moments, and an order of charges or orbitals that would open a gap can be missed."]}, "run_times": {"this_property": ["r²SCAN+U+rVV10 single point with band energies, 6 runs (13 atoms, 320 k-points, spin-polarised): from 44 s (bands at 277 k-points) to 72 s (bands at 320 k-points) on 16 vCPUs (Intel Xeon), summing to 5.8 min.", "BoltzTraP2, band interpolation and Boltzmann transport, 3 runs (13 atoms, 8 bands): from 3 s (78 irreducible k-points) to 7 s (554 irreducible k-points) on 4 vCPUs (AMD EPYC), summing to 14 s.", "Together these used 95 vCPU-minutes."]}}